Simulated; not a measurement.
{"series": "Wet etching by water, with 3 further water molecules: MO(OH)₂–NHMO(OH)₂", "what_changes": "the element M", "about": "These values are gathered from the members' own records, and the series may have further members that aren't given here. A pair of members is compared in the methods that have both. The methods disagree on it if two put it in opposite orders, each by more than any stated margin, and it's otherwise too close to tell if one is within that margin. Signs are counted likewise. A percentage is null where the mean size is within the margin. Agreement between methods doesn't show that they're right.", "quantities": [{"quantity": "the free-energy barrier at 25 °C, in kJ/mol, as the largest rise from the separate reactants, their complex or an intermediate", "methods_and_checks": ["Each cluster is a free molecule, whose name gives the bond that breaks after a dash, or as atoms 1 and 2 of its SMILES, and one step's rate isn't a film's etch rate. The functionals' values are def2-TZVPD single points by PySCF 2.15.1, in SMD water unless another continuum is named, on B3LYP-D4's structures, which a learned potential proposed, and with B3LYP-D4's vibrations. Any CCSD(T) is Psi4 1.11's DLPNO, with MP2's correction to the basis limit and ωB97M-V's solvation. The separate reactants are the cluster alone, and the etchant with its waters, each at 1 mol/L but for water, which is pure. Every method's barrier is along the path whose top is the lowest found by ωB97M-V, though it may start from a minimum beside that path, and every method's highest free energy is on that same path, which needn't be the lowest by the other methods. These calculations missed their check against measurements. ωB97M-V's barriers are 13 kJ/mol (17%) off on average for molecules in water, and order 49 of 53 clearly different pairs rightly, but its differences are about as far off as the measured ones are large. Against films' etch rates it's 27 kJ/mol (30%) off for Si, Ge and their compounds, and 44 (54%) too low for metals' oxides. It orders only 24 of 35 clear pairs of films rightly, and wrongly makes nitride faster than silica in dilute HF, and Ge slower than Si in H₂O₂.", "A metal starts with at most four neighbours here, fewer than it has in many solids, and so may react far more easily than its film. Its levels include its uptake of water, which is taken to be fast, so they aren't like for like with a nonmetal's. It can take up only the case's own few waters, which it shares with any second metal, so it may still have too few."], "members": [{"member": "NbO(OH)₂–NHNbO(OH)₂", "note": "Hydrolysis.", "ωB97M-V": 28.0, "PBE0-D3(BJ)": 26.2, "r²SCAN-D4": 28.6, "LC-ωPBE-D3(BJ)": 31.2, "ωB97M-V in C-PCM": 31.1}, {"member": "TaO(OH)₂–NHTaO(OH)₂", "note": "Hydrolysis.", "ωB97M-V": 44.0, "PBE0-D3(BJ)": 39.8, "r²SCAN-D4": 44.7, "LC-ωPBE-D3(BJ)": 48.5, "ωB97M-V in C-PCM": 56.0}], "agreement": {"margin": 4.0, "all methods": {"on_each_member's_sign": {"agree": 2, "disagree": 0}, "on_each_pair's_order": {"agree": 1, "disagree": 0}}, "PBE0-D3(BJ) against ωB97M-V": {"on_each_member's_sign": {"agree": 2, "disagree": 0}, "on_each_pair's_order": {"agree": 1, "disagree": 0}, "mean_difference": -3.0, "mean_absolute_difference_as_percent_of_the_mean_size": 8.3, "mean_absolute_difference_in_changes_between_members_as_percent_of_their_mean_size": 15.0}, "r²SCAN-D4 against ωB97M-V": {"on_each_member's_sign": {"agree": 2, "disagree": 0}, "on_each_pair's_order": {"agree": 1, "disagree": 0}, "mean_difference": 0.65, "mean_absolute_difference_as_percent_of_the_mean_size": 1.8, "mean_absolute_difference_in_changes_between_members_as_percent_of_their_mean_size": 0.6}, "LC-ωPBE-D3(BJ) against ωB97M-V": {"on_each_member's_sign": {"agree": 2, "disagree": 0}, "on_each_pair's_order": {"agree": 1, "disagree": 0}, "mean_difference": 3.85, "mean_absolute_difference_as_percent_of_the_mean_size": 10.7, "mean_absolute_difference_in_changes_between_members_as_percent_of_their_mean_size": 8.1}, "ωB97M-V in C-PCM against ωB97M-V": {"on_each_member's_sign": {"agree": 2, "disagree": 0}, "on_each_pair's_order": {"agree": 1, "disagree": 0}, "mean_difference": 7.55, "mean_absolute_difference_as_percent_of_the_mean_size": 21.0, "mean_absolute_difference_in_changes_between_members_as_percent_of_their_mean_size": 55.6}}}, {"quantity": "the path's highest free energy above the separate reactants at 25 °C, in kJ/mol", "methods_and_checks": ["Each cluster is a free molecule, whose name gives the bond that breaks after a dash, or as atoms 1 and 2 of its SMILES, and one step's rate isn't a film's etch rate. The functionals' values are def2-TZVPD single points by PySCF 2.15.1, in SMD water unless another continuum is named, on B3LYP-D4's structures, which a learned potential proposed, and with B3LYP-D4's vibrations. Any CCSD(T) is Psi4 1.11's DLPNO, with MP2's correction to the basis limit and ωB97M-V's solvation. The separate reactants are the cluster alone, and the etchant with its waters, each at 1 mol/L but for water, which is pure. Every method's barrier is along the path whose top is the lowest found by ωB97M-V, though it may start from a minimum beside that path, and every method's highest free energy is on that same path, which needn't be the lowest by the other methods. These calculations missed their check against measurements. ωB97M-V's barriers are 13 kJ/mol (17%) off on average for molecules in water, and order 49 of 53 clearly different pairs rightly, but its differences are about as far off as the measured ones are large. Against films' etch rates it's 27 kJ/mol (30%) off for Si, Ge and their compounds, and 44 (54%) too low for metals' oxides. It orders only 24 of 35 clear pairs of films rightly, and wrongly makes nitride faster than silica in dilute HF, and Ge slower than Si in H₂O₂.", "A metal starts with at most four neighbours here, fewer than it has in many solids, and so may react far more easily than its film. Its levels include its uptake of water, which is taken to be fast, so they aren't like for like with a nonmetal's. It can take up only the case's own few waters, which it shares with any second metal, so it may still have too few."], "members": [{"member": "NbO(OH)₂–NHNbO(OH)₂", "ωB97M-V": -53.8, "PBE0-D3(BJ)": -30.8, "r²SCAN-D4": -52.2, "LC-ωPBE-D3(BJ)": -54.2, "ωB97M-V in C-PCM": -76.8}, {"member": "TaO(OH)₂–NHTaO(OH)₂", "ωB97M-V": -78.7, "PBE0-D3(BJ)": -56.7, "r²SCAN-D4": -75.5, "LC-ωPBE-D3(BJ)": -81.1, "ωB97M-V in C-PCM": -101.0}], "agreement": {"margin": 4.0, "all methods": {"on_each_member's_sign": {"agree": 2, "disagree": 0}, "on_each_pair's_order": {"agree": 1, "disagree": 0}}, "PBE0-D3(BJ) against ωB97M-V": {"on_each_member's_sign": {"agree": 2, "disagree": 0}, "on_each_pair's_order": {"agree": 1, "disagree": 0}, "mean_difference": 22.5, "mean_absolute_difference_as_percent_of_the_mean_size": 34.0, "mean_absolute_difference_in_changes_between_members_as_percent_of_their_mean_size": 4.0}, "r²SCAN-D4 against ωB97M-V": {"on_each_member's_sign": {"agree": 2, "disagree": 0}, "on_each_pair's_order": {"agree": 1, "disagree": 0}, "mean_difference": 2.4, "mean_absolute_difference_as_percent_of_the_mean_size": 3.6, "mean_absolute_difference_in_changes_between_members_as_percent_of_their_mean_size": 6.4}, "LC-ωPBE-D3(BJ) against ωB97M-V": {"on_each_member's_sign": {"agree": 2, "disagree": 0}, "on_each_pair's_order": {"agree": 1, "disagree": 0}, "mean_difference": -1.4, "mean_absolute_difference_as_percent_of_the_mean_size": 2.1, "mean_absolute_difference_in_changes_between_members_as_percent_of_their_mean_size": 8.0}, "ωB97M-V in C-PCM against ωB97M-V": {"on_each_member's_sign": {"agree": 2, "disagree": 0}, "on_each_pair's_order": {"agree": 1, "disagree": 0}, "mean_difference": -22.6, "mean_absolute_difference_as_percent_of_the_mean_size": 34.2, "mean_absolute_difference_in_changes_between_members_as_percent_of_their_mean_size": 2.8}}}, {"quantity": "the free energy of the whole reaction with the neutral reagent, between separate molecules with no explicit water at 25 °C, in kJ/mol", "methods_and_checks": ["Each cluster is a free molecule, whose name gives the bond that breaks after a dash, or as atoms 1 and 2 of its SMILES, and one step's rate isn't a film's etch rate. The functionals' values are def2-TZVPD single points by PySCF 2.15.1, in SMD water unless another continuum is named, on B3LYP-D4's structures, which a learned potential proposed, and with B3LYP-D4's vibrations. Any CCSD(T) is Psi4 1.11's DLPNO, with MP2's correction to the basis limit and ωB97M-V's solvation. The separate reactants are the cluster alone, and the etchant with its waters, each at 1 mol/L but for water, which is pure.", "Against eight measured equilibria, ωB97M-V's net reactions are 28 kJ/mol (109%) too favourable for the four in which HF replaces a borate's OH, and 6 (47%) off on average for the rest."], "members": [{"member": "NbO(OH)₂–NHNbO(OH)₂", "note": "The form of [NH2][Nb](=[O])([OH])[OH] that is used has NH₃(Nb) and O(Nb) in place of the named form's NH₂(Nb) and OH(Nb), since none was found that is clearly lower by ωB97M-V.", "ωB97M-V": -62.0, "PBE0-D3(BJ)": -59.4, "r²SCAN-D4": -65.4, "LC-ωPBE-D3(BJ)": -65.9, "CCSD(T)": -69.5, "ωB97M-V in C-PCM": -52.6}, {"member": "TaO(OH)₂–NHTaO(OH)₂", "ωB97M-V": -48.8, "PBE0-D3(BJ)": -45.0, "r²SCAN-D4": -49.1, "LC-ωPBE-D3(BJ)": -49.5, "CCSD(T)": -41.9, "ωB97M-V in C-PCM": -50.9}], "agreement": {"margin": 4.0, "all methods": {"on_each_member's_sign": {"agree": 2, "disagree": 0}, "on_each_pair's_order": {"agree": 0, "disagree": 0, "too_close_to_tell": 1}}, "PBE0-D3(BJ) against ωB97M-V": {"on_each_member's_sign": {"agree": 2, "disagree": 0}, "on_each_pair's_order": {"agree": 1, "disagree": 0}, "mean_difference": 3.2, "mean_absolute_difference_as_percent_of_the_mean_size": 5.8, "mean_absolute_difference_in_changes_between_members_as_percent_of_their_mean_size": 9.1}, "r²SCAN-D4 against ωB97M-V": {"on_each_member's_sign": {"agree": 2, "disagree": 0}, "on_each_pair's_order": {"agree": 1, "disagree": 0}, "mean_difference": -1.85, "mean_absolute_difference_as_percent_of_the_mean_size": 3.3, "mean_absolute_difference_in_changes_between_members_as_percent_of_their_mean_size": 23.5}, "LC-ωPBE-D3(BJ) against ωB97M-V": {"on_each_member's_sign": {"agree": 2, "disagree": 0}, "on_each_pair's_order": {"agree": 1, "disagree": 0}, "mean_difference": -2.3, "mean_absolute_difference_as_percent_of_the_mean_size": 4.2, "mean_absolute_difference_in_changes_between_members_as_percent_of_their_mean_size": 24.2}, "CCSD(T) against ωB97M-V": {"on_each_member's_sign": {"agree": 2, "disagree": 0}, "on_each_pair's_order": {"agree": 1, "disagree": 0}, "mean_difference": -0.3, "mean_absolute_difference_as_percent_of_the_mean_size": 13.0, "mean_absolute_difference_in_changes_between_members_as_percent_of_their_mean_size": 109.1}, "ωB97M-V in C-PCM against ωB97M-V": {"on_each_member's_sign": {"agree": 2, "disagree": 0}, "on_each_pair's_order": {"agree": 0, "disagree": 0, "too_close_to_tell": 1}, "mean_difference": 3.65, "mean_absolute_difference_as_percent_of_the_mean_size": 10.4, "mean_absolute_difference_in_changes_between_members_as_percent_of_their_mean_size": 87.1}}}]}